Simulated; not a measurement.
{"formula": "Pr3ReO7", "space_group": "Cmcm", "property": "effective masses", "method": {"name": "r²SCAN without spin–orbit coupling or phonons, as the bare bands' conductivity masses, averaged over each edge's carriers at 300 K", "program": "Our DFT code and BoltzTraP2 26.3.1", "known_error": "We have no test on magnets or on bands as narrow as its electrons' and holes', whose masses depend strongly on the functional, and whose real carriers often hop as small polarons."}, "notes": ["A carrier's mass is the harmonic mean over directions.", "The distance to the next band is the least at one k-point, among the states within 0.1 eV of the edge.", "Spin–orbit coupling on its heavy atoms can change the masses markedly.", "Real 4f levels, which are left out, can lie within the gap, and then take the place of a band edge.", "The moments are held in their order, which a real crystal may have lost at 300 K. Another order, even of nearly the same energy, can halve or double a heavy mass.", "Values are capped at 50 mₑ. A heavier mass is only rough, and the interpolation's noise can make it far too light.", "Coordinates of k are in the reciprocal axes of the conventional cell.", "The remaining notes are on the crystal's structure and ground state.", "Pr is calculated as trivalent, with its 4f electrons held in the core, so their moment and levels are left out. Its PAW file is pslibrary's, regenerated with an added f projector that was set by agreement with VASP.", "Pr's filled 4f level can really lie above the anions' bands, and narrow the gap greatly.", "The ground state's values with spin–orbit coupling are our DFT code's without it, plus the changes that VASP finds in r²SCAN, since our DFT code can't add it with our PAW files that hold 4f electrons in the core.", "The magnetic orders were compared without spin–orbit coupling, which is strong on Re, and can change which is lowest.", "r²SCAN can choose the wrong magnetic order, or give one to a crystal that really has none."], "caution": "Some of these results are doubtful; see the notes after them.", "structure": {"cell": {"a": 11.023, "b": 7.46, "c": 7.688}, "sites": [["Pr", "4a", 0, 0, 0], ["Pr", "8g", 0.2202, 0.3084, 0.25], ["Re", "4b", 0, 0.5, 0], ["O", "4c", 0, 0.4243, 0.25], ["O", "8g", 0.1307, 0.0259, 0.25], ["O", "16h", 0.1244, 0.3168, 0.5384]], "relaxed_in": "r²SCAN", "starting_structure": "a measured one from the Crystallography Open Database"}, "values": {"electron_mass_mₑ": 4.2, "electron_masses_by_direction_mₑ": {"along b": 1.5, "along a": 22, "along c": "over 50"}, "electron_density_of_states_mass_mₑ": 5.6, "effective_density_of_conduction_states_at_300_K_per_cm3": 3.3e+20, "conduction_bottom_at": "Γ", "distance_to_the_next_conduction_band_of_its_spin_eV": 0.64, "hole_mass_mₑ": 3.7, "hole_masses_by_direction_mₑ": {"along c": 1.7, "along a": 7.1, "along b": 11}, "hole_density_of_states_mass_mₑ": 5.0, "effective_density_of_valence_states_at_300_K_per_cm3": 2.8e+20, "valence_top_at": "zone-boundary point k = (0, 0, 0.5)", "distance_to_the_next_valence_band_of_its_spin_eV": 0.02}, "ground_state": {"method": "r²SCAN", "program": "our DFT code", "energy_above_hull_meV_per_atom": 44, "magnetic_order_without_4f_moments": "antiferromagnetic"}, "notes_on_the_results": {"notes": ["Electrons, whose edge lies at Γ: 1.52 mₑ along b, 22.4 along a and 55 along c, with a harmonic mean of 4.17. Their density-of-states mass, with all bands and valleys, is 5.60 mₑ. At the edge's own wavevector, the next band of its spin lies 0.72 eV higher. Among the states within 0.1 eV of the edge, that vertical distance falls to about 0.64 eV.", "The gap of these bands, 0.42 eV, is well under HSE06's, 1.62, but HSE06 can overstate the gaps of such compounds, so either may be the nearer.", "The real crystal may be a metal, without these band edges.", "The remaining notes are on the crystal's structure and ground state.", "Without a U, the gap in r²SCAN of a compound with moments on an open d shell can be several times too narrow."]}, "run_times": {"this_property": ["Our DFT code, r²SCAN single point with band energies, 5 runs (22 atoms, 128 k-points, spin-polarised): from 25 s (bands at 55 k-points) to 67 s (bands at 320 k-points) on 16 vCPUs (AMD EPYC), summing to 4.0 min.", "BoltzTraP2, band interpolation and Boltzmann transport (22 atoms, 6 bands, 569 irreducible k-points): 8 s on 4 vCPUs (AMD EPYC).", "Together these used 65 vCPU-minutes."]}}